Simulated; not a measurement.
{"formula": "C12H12BIN2O3", "space_group": "P-1", "property": "band gap", "method": {"name": "HSE06, without phonons or spin–orbit coupling, but for the values that name the coupling", "program": "dft", "known_error": ""}, "notes": ["The change that spin–orbit coupling makes to the gap is from HSE06 made self-consistent with it.", "Coordinates of k are in the reciprocal axes of the conventional cell."], "values": {"band_gap_eV": 3.55, "gap_type": "indirect", "valence_top_at": "Γ", "conduction_bottom_at": "zone-boundary point k = (0.5, 0.5, 0)", "least_direct_gap_eV": 3.61, "least_direct_gap_at": "zone-boundary point k = (0.5, 0.5, 0)", "band_gap_with_spin_orbit_eV": 3.47, "least_direct_gap_with_spin_orbit_eV": 3.55}, "structure": {"cell": {"a": 5.083, "b": 11.006, "c": 11.958, "alpha": 77.78, "beta": 84.65, "gamma": 77.61}, "sites": [["C", "2i", 0.0225, 0.4435, 0.1761], ["C", "2i", 0.0565, 0.3958, 0.3017], ["C", "2i", 0.0766, 0.7299, 0.5217], ["C", "2i", 0.1028, 0.6873, 0.6385], ["C", "2i", 0.2, 0.1188, 0.0055], ["C", "2i", 0.2382, 0.4325, 0.362], ["C", "2i", 0.2391, 0.067, 0.1207], ["C", "2i", 0.2481, 0.386, 0.4791], ["C", "2i", 0.3526, 0.2039, 0.942], ["C", "2i", 0.4144, 0.8108, 0.8856], ["C", "2i", 0.4331, 0.1035, 0.1738], ["C", "2i", 0.4543, 0.7626, 1.0011], ["H", "2i", 0.0484, 0.0916, 0.9633], ["H", "2i", 0.089, 0.2754, 0.6795], ["H", "2i", 0.1219, -0.0006, 0.1681], ["H", "2i", 0.1973, 0.7949, 0.4721], ["H", "2i", 0.2454, 0.7183, 0.6823], ["H", "2i", 0.2162, 0.5071, 0.0265], ["H", "2i", 0.2639, 0.7823, 0.8441], ["H", "2i", 0.3063, 0.721, 0.2295], ["H", "2i", 0.3642, 0.4988, 0.3205], ["H", "2i", 0.3291, 0.6979, 0.0472], ["H", "2i", 0.3825, 0.4131, 0.5307], ["H", "2i", 0.4165, 0.4653, 0.1452], ["B", "2i", 0.3151, 0.255, 0.8106], ["O", "2i", 0.0758, 0.2581, 0.766], ["O", "2i", 0.1953, 0.5531, 0.8655], ["O", "2i", 0.4824, 0.7039, 0.2619], ["N", "2i", 0.0938, 0.3071, 0.5365], ["N", "2i", 0.2309, 0.4812, 0.1135], ["I", "2i", 0.4875, 0.9773, 0.6537]], "relaxed_in": "r²SCAN+rVV10", "starting_structure": "a measured one from the Crystallography Open Database"}, "ground_state": {"method": "r²SCAN+rVV10", "program": "dft", "energy_above_hull_meV_per_atom": 232, "band_gap_eV": 2.81, "band_gap_with_spin_orbit_eV": 2.73, "magnetic_order": "none"}, "run_times": {"this_property": ["HSE06 single point with band energies (62 atoms, 20 k-points, bands at 6 k-points): 86 s on 32 vCPUs (Intel Xeon).", "HSE06 single point with band energies (62 atoms, 8 k-points, bands at 1 k-point): 45 s on 16 vCPUs (Intel Xeon).", "HSE06+SOC single point with band energies (62 atoms, 8 k-points, bands at 1 k-point): 2.6 min on 32 vCPUs (Intel Xeon).", "Together these used 2.3 vCPU-hours."]}}